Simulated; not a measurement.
{"subject": "Zn₂SnO₄ with Ce on 12.5% of the Zn sites (3.1×10²¹ cm⁻³)", "series": ["Dopants on 12.5% of the Zn sites of Zn₂SnO₄ (3.1×10²¹ cm⁻³)", "Ce on Zn in Zn₂SnO₄"], "host": {"name": "Zn₂SnO₄", "space_group": "P4_122", "conventional_vectors_ang": {"a": [6.133, 0.0, 0.0], "b": [0.0, 6.133, 0.0], "c": [0.0, 0.0, 8.615]}, "about": "Its lattice was relaxed beforehand in our DFT code, with r²SCAN. It's an inverse spinel with its octahedral Zn and Sn ordered.", "conduction_edge_at": "Γ", "valence_edge_at": "0.56 of the way from Γ to Z"}, "cell": {"about": "One neutral dopant in a periodic cell with the undoped lattice, so the dopants form an ordered array, all of them substitutional, with no pairs, clusters or compensating defects. It doesn't show whether so much can be dissolved, or how much of it would be active in a real sample. In particular, one neutral dopant can't form a negative DX centre by taking another's electron.", "formula": "Zn7Sn4O16Ce", "nearest_dopants_apart_ang": 6.1, "vectors_ang": [[6.133, 0.0, 0.0], [0.0, 6.133, 0.0], [0.0, 0.0, 8.615]]}, "structure": {"method": "r²SCAN in VASP 6.6.1 (our patched build), on a k-mesh of 4×4×4, shifted off Γ, with our own optimiser. PBEsol first relaxed 12 starts with no symmetry in a cell of 56 atoms: the dopant on each of the 2 distinct sites, and on the best one or two, with its neighbours moved out or in, with a bond broken in either of two ways, and shaken. r²SCAN then relaxed the lowest few there, each with the symmetry that it nearly had, and the best once more with no symmetry and a bond stretched. That search was repeated in a cell of 28 atoms, where free electrons cost more, and its best form, if new, was tried too. The lowest, and up to five others that might be lower at this concentration, were then relaxed in this cell. A form with less symmetry is taken only if it's lower by about 0.03 eV. In r²SCAN, a dopant whose valence differs from the replaced atom's began with a moment, and unless one is given lost it, or was lower without it. A hybrid's own relaxation, which wasn't run, might trap a carrier that this leaves free. On a k-mesh of 6×6×6, shifted off Γ, the best form's forces were large, so it was relaxed again there.", "known_error": "The search can miss a lower form for a dopant with two or more spare electrons. ", "site": "Zn 4c, beside 4 O", "point_group": "2", "keeps_the_site's_symmetry": true, "dopant's_move_ang": 0.03, "bonds_ang": ["O 2.171", "O 2.171", "O 2.209", "O 2.209"], "moment_bohr_magnetons": 1.03, "the_replaced_atom's_bonds_ang": ["O 1.973", "O 1.973", "O 2.016", "O 2.016"], "atoms_near_the_dopant_ang": ["Ce 0.000 0.000 0.000", "O 0.030 -1.736 1.303", "O -1.736 0.030 -1.303", "O 1.791 0.024 -1.294", "O 0.024 1.791 1.294"]}, "lattice_strain": {"method": "r²SCAN in VASP 6.6.1 (our patched build): the doped cell's stress, less the undoped cell's and corrected for the plane waves' cutoff and the forces left on its atoms, over the host's stiffness. This is the strain that would free the cell, to first order, averaged over the dopant's orientations. It includes the free carriers' own effect. The bands below are at the undoped lattice, and the gap's further change is the undoped host's under this strain, in r²SCAN.", "known_error": "Against measured lattices, for 17 dopants in Si, Ge, diamond, GaAs, GaSb and two oxides, the median error in the strain over the dopants' density was 0.25 Å³, or 9%, with every sign right, which passed our check. In those oxides, Nb's in SrTiO₃ was 1% too large, and Sn's in In₂O₃ 37% too small. It has no layered host.", "mean_linear_strain_percent": 2.147, "by_axis_percent": {"across c": 2.071, "along c": 2.299}, "linear_strain_over_the_dopants'_density_ang3": 6.96, "gap's_further_change_eV": -0.272}, "bands": {"method": "Each method is a self-consistent run in VASP 6.6.1 (our patched build) on the structure above, with a Gaussian smearing of 0.08 eV and no spin–orbit coupling. Our own script unfolds its orbitals by projecting them on the host's Bloch states. A doped cell's band edge is where most of the weight of the host's edge state has gone, so the dopant's own states may lie in the gap beyond it. Where the dopant splits degenerate states, an edge or valley is the mean of those that fold onto one k-point of the cell. Changes are from the same cell with no dopant, and an edge's own shift is against the mean potential at the cores of the host's atoms beyond the dopant's neighbours. A share on an atom is that of the weight within all the atoms' spheres. Carriers count as free where over half of their orbital (or 35%, if that gives a whole number of them) lies on the host's few states nearest the edge, or nearly all on its nearest dozen, and the edge itself holds some. Two filled orbitals that share one such state evenly count as one. The plane waves reach 430 eV, with the PAW files Ce_GW, O_GW, Sn_d and Zn_GW. The undoped host's Fermi surface for that many carriers comes from fine k-meshes of its primitive cell, in the same method, at 0 K, and gives the rigid bands' values. The unfolded band's shift and slope at one pair of k-points then give the values with the dopant, and those with the same carriers in a uniform background in its place. Those points lie away from the array's Bragg planes, on HSE06's surface for the nearest of 0.5, 1, 2 or 3 carriers in the cell. An ordered array also slows an orbital just by mixing in the host's states that it folds nearby, as a random alloy wouldn't. So the slope is divided by that which the same mixture of up to 14 of the nearest would have in the rigid bands. The Fermi level and the edges keep the array's repulsion between those states, except among nearly level ones, whose mean is taken. The optical mass is ne²/ε₀ωp², with ωp unscreened, so a measured plasma edge lies lower by about √ε∞. It has no enhancement by phonons. None of these functionals has the carriers' dynamical screening, which narrows a real doped crystal's gap, and only the hybrid has part of their exchange. The absorption edge is the lowest vertical transition that the carriers don't block, whether or not it's allowed, with no excitons or band tails. The band that holds no carriers is taken to shift as its edge does. Levels are from the doped cell's valence edge, and their ranges are over the k-points that were run. The dopant's own are the states with over a quarter of their weight on it, within the energies that were looked at.", "known_error": "The masses missed our check against measured plasma energies: for 10 pairs of host and dopant, HSE06's median error was 32%, and the meta-GGAs' 19 to 34%. In HSE06, Mo in In₂O₃ got no mass, and counts as a miss. P in Ge was within 1%, Sn in In₂O₃ about 10% too light, C in GaAs 45% too heavy, and Nb in SrTiO₃ 65% too light. Two labs' masses for Al in ZnO themselves differ by a factor of 1.8. The rise of the absorption edge, or of the Fermi level over the valence edge, missed our check: for 10 donors in oxides and GaN, HSE06's was always above the measured one, by a median of 0.24 eV, or 82%, and the meta-GGAs' by 0.23 to 0.29 eV. It had the right order in 39 of the 41 pairs of one lab's samples that differ by over 0.05 eV. The gap's narrowing by carriers missed our check: for Si in β-Ga₂O₃ and Zn in GaAs, HSE06 gave only about 12% of that inferred from measurements, and the meta-GGAs about 5%. Which of a dopant's carriers are bound, and its own levels, weren't checked against measurements, and one dopant in a cell can't be a mixture of charge states. Mo on 6.25% of In₂O₃'s In sites has no free electrons here in HSE06, though measured Mo-doped films have 2 to 5×10²⁰ cm⁻³. In our tests on F in ZnO and Al in Si, a cutoff of 620 eV with finer grids moved the meta-GGAs' change of gap, Fermi level and mass by at most 1%. For Al in 54 atoms of Si, a finer k-mesh moved HSE06's by 3%, 1% and under 1%. The array's shape matters. For 147 dopants in two shapes of cell, scaled to one concentration, r²SCAN's change of gap differed by a median of 0.012 eV (28% of it), and for one in ten by over 0.04 eV, or more than its own size. Between two shapes of cell, for 120 donors and acceptors in r²SCAN, the dopant's effect on the Fermi level differed by a median of 0.006 eV (2% of its depth), and for one in ten by over 0.04 eV (9%). Its effect on the mass differed by under 4% of the mass for nine in ten. ", "HSE06, a screened hybrid": {"k_mesh": "3×3×3, through Γ", "spin": "It was started with a moment, and the array's moments are all parallel. An edge's level is the two spins' mean.", "outcome": "Each dopant gives 1 free electron to the host's conduction band, or 3.1×10²¹ cm⁻³.", "moment_bohr_magnetons": {"cell": 1.03, "in_the_dopant's_sphere": 0.93, "in_its_neighbours'": -0.02}, "undoped_gap_eV": 3.228, "gap_change_eV": -0.088, "conduction_edge": {"shift_eV": -0.205, "weight_kept_percent": 86, "on_the_dopant_percent": 2.0, "minority_spin_over_majority_eV": 0.026}, "valence_edge": {"shift_eV": -0.117, "weight_kept_percent": 81, "on_the_dopant_percent": 0.6, "split_in_the_minority_spin_between": [{"shift_eV": -0.3, "weight_percent": 18}, {"shift_eV": -0.214, "weight_percent": 8}, {"shift_eV": -0.053, "weight_percent": 10}, {"shift_eV": 0.001, "weight_percent": 40}], "minority_spin_over_majority_eV": 0.002}, "free_electrons": {"with_the_dopant": {"fermi_level_above_the_conduction_edge_eV": 1.941, "fermi_level_above_the_valence_edge_eV": 5.08, "absorption_edge's_rise_eV": 1.848, "optical_mass_in_electron_masses": 0.531, "unscreened_plasma_energy_eV": 2.83}, "undoped_in_a_uniform_background": {"gap_change_eV": -0.291, "fermi_level_above_the_conduction_edge_eV": 2.056, "absorption_edge's_rise_eV": 1.761, "optical_mass_in_electron_masses": 0.533, "unscreened_plasma_energy_eV": 2.83}, "undoped_with_rigid_bands": {"fermi_level_above_the_conduction_edge_eV": 1.938, "absorption_edge's_rise_eV": 1.935, "optical_mass_in_electron_masses": 0.56, "optical_mass_by_axis": {"across c": 0.571, "along c": 0.54}, "unscreened_plasma_energy_eV": 2.76, "states_at_the_fermi_level_per_eV_cm3": 3.4e+21}}, "band_at_the_fermi_surface": {"slope_over_the_undoped_band's": 1.06, "with_only_the_seven_nearest_put_down_to_the_array": 1.05, "with_the_array's_own_slowing": 1.01, "weight_kept_percent": 87, "on_the_dopant_percent": 2.5, "mostly_in_its_shell": "f", "on_the_replaced_atom_when_undoped_percent": 3.3}, "impurity_bands_in_the_gap": [{"spin": "majority", "mean_eV": 2.59, "range_eV": [2.58, 2.6], "filled_percent": 100, "on_the_dopant_percent": 99, "on_its_neighbours_percent": 1, "can_hold_electrons": 1}], "dopant's_own_levels": [{"shell": "f", "lies": "in the gap", "spin": "majority", "mean_eV": 2.59, "range_eV": [2.58, 2.6], "filled_percent": 100, "on_the_dopant_percent": 99}], "energies_looked_at_eV": [-1.0, 6.6]}, "r²SCAN, a meta-GGA": {"k_mesh": "6×6×6, shifted off Γ", "spin": "It was started with a moment, and the array's moments are all parallel. An edge's level is the two spins' mean.", "outcome": "Each dopant gives 1 free electron to the host's conduction band, or 3.1×10²¹ cm⁻³.", "moment_bohr_magnetons": {"cell": 1.03, "in_the_dopant's_sphere": 0.89, "in_its_neighbours'": -0.02}, "undoped_gap_eV": 2.006, "gap_change_eV": 0.177, "conduction_edge": {"shift_eV": 0.064, "weight_kept_percent": 84, "on_the_dopant_percent": 2.5, "minority_spin_over_majority_eV": 0.019}, "valence_edge": {"shift_eV": -0.113, "weight_kept_percent": 85, "on_the_dopant_percent": 0.6, "split_in_the_majority_spin_between": [{"shift_eV": -0.37, "weight_percent": 8}, {"shift_eV": -0.283, "weight_percent": 18}, {"shift_eV": -0.211, "weight_percent": 7}, {"shift_eV": -0.045, "weight_percent": 11}, {"shift_eV": 0.016, "weight_percent": 40}], "minority_spin_over_majority_eV": 0.0}, "free_electrons": {"with_the_dopant": {"fermi_level_above_the_conduction_edge_eV": 1.783, "fermi_level_above_the_valence_edge_eV": 3.966, "absorption_edge's_rise_eV": 1.952, "optical_mass_in_electron_masses": 0.603, "unscreened_plasma_energy_eV": 2.66}, "undoped_in_a_uniform_background": {"gap_change_eV": -0.042, "fermi_level_above_the_conduction_edge_eV": 1.935, "absorption_edge's_rise_eV": 1.885, "optical_mass_in_electron_masses": 0.578, "unscreened_plasma_energy_eV": 2.71}, "undoped_with_rigid_bands": {"fermi_level_above_the_conduction_edge_eV": 1.912, "absorption_edge's_rise_eV": 1.904, "optical_mass_in_electron_masses": 0.584, "optical_mass_by_axis": {"across c": 0.594, "along c": 0.564}, "unscreened_plasma_energy_eV": 2.7, "states_at_the_fermi_level_per_eV_cm3": 3.6e+21}, "rigid_bands'_change_with_spin_orbit_coupling": {"fermi_level's_depth_eV": -0.001, "optical_mass_percent": 0}}, "band_at_the_fermi_surface": {"slope_over_the_undoped_band's": 0.97, "with_only_the_seven_nearest_put_down_to_the_array": 0.96, "with_the_array's_own_slowing": 0.93, "weight_kept_percent": 80, "on_the_dopant_percent": 8.0, "mostly_in_its_shell": "f", "on_the_replaced_atom_when_undoped_percent": 3.3}, "dopant's_own_levels": [{"shell": "f", "lies": "in the conduction band", "spin": "majority", "mean_eV": 3.47, "range_eV": [3.45, 3.49], "filled_percent": 100, "on_the_dopant_percent": 98}, {"shell": "f", "lies": "in the conduction band", "spin": "majority", "mean_eV": 4.95, "range_eV": [4.4, 5.77], "filled_percent": 0, "on_the_dopant_percent": 86}, {"shell": "f", "lies": "in the conduction band", "spin": "minority", "mean_eV": 5.57, "range_eV": [5.02, 6.89], "filled_percent": 0, "on_the_dopant_percent": 78}], "energies_looked_at_eV": [-1.0, 5.7]}, "TASK, a meta-GGA made for band gaps": {"k_mesh": "6×6×6, shifted off Γ", "spin": "It was started with a moment, and the array's moments are all parallel. An edge's level is the two spins' mean.", "outcome": "Each dopant gives 1 free electron to the host's conduction band, or 3.1×10²¹ cm⁻³.", "moment_bohr_magnetons": {"cell": 1.04, "in_the_dopant's_sphere": 0.96, "in_its_neighbours'": -0.04}, "undoped_gap_eV": 2.893, "gap_change_eV": 0.096, "conduction_edge": {"shift_eV": -0.021, "weight_kept_percent": 84, "on_the_dopant_percent": 2.3, "minority_spin_over_majority_eV": 0.033}, "valence_edge": {"shift_eV": -0.117, "weight_kept_percent": 83, "on_the_dopant_percent": 0.5, "split_in_the_minority_spin_between": [{"shift_eV": -0.4, "weight_percent": 18}, {"shift_eV": -0.29, "weight_percent": 14}, {"shift_eV": -0.225, "weight_percent": 8}, {"shift_eV": -0.055, "weight_percent": 11}, {"shift_eV": 0.015, "weight_percent": 40}], "minority_spin_over_majority_eV": 0.001}, "free_electrons": {"with_the_dopant": {"fermi_level_above_the_conduction_edge_eV": 1.69, "fermi_level_above_the_valence_edge_eV": 4.68, "absorption_edge's_rise_eV": 1.776, "optical_mass_in_electron_masses": 0.634, "unscreened_plasma_energy_eV": 2.59}, "undoped_in_a_uniform_background": {"gap_change_eV": -0.104, "fermi_level_above_the_conduction_edge_eV": 1.843, "absorption_edge's_rise_eV": 1.728, "optical_mass_in_electron_masses": 0.598, "unscreened_plasma_energy_eV": 2.67}, "undoped_with_rigid_bands": {"fermi_level_above_the_conduction_edge_eV": 1.801, "absorption_edge's_rise_eV": 1.791, "optical_mass_in_electron_masses": 0.612, "optical_mass_by_axis": {"across c": 0.628, "along c": 0.583}, "unscreened_plasma_energy_eV": 2.64, "states_at_the_fermi_level_per_eV_cm3": 3.8e+21}}, "band_at_the_fermi_surface": {"slope_over_the_undoped_band's": 0.97, "with_only_the_seven_nearest_put_down_to_the_array": 0.96, "with_the_array's_own_slowing": 0.92, "weight_kept_percent": 78, "on_the_dopant_percent": 8.7, "mostly_in_its_shell": "f", "on_the_replaced_atom_when_undoped_percent": 3.1}, "dopant's_own_levels": [{"shell": "f", "lies": "in the conduction band", "spin": "majority", "mean_eV": 4.14, "range_eV": [4.12, 4.15], "filled_percent": 100, "on_the_dopant_percent": 98}, {"shell": "f", "lies": "in the conduction band", "spin": "majority", "mean_eV": 4.95, "range_eV": [4.78, 4.98], "filled_percent": 0, "on_the_dopant_percent": 84}, {"shell": "f", "lies": "in the conduction band", "spin": "majority", "mean_eV": 5.26, "range_eV": [4.86, 5.76], "filled_percent": 0, "on_the_dopant_percent": 90}, {"shell": "f", "lies": "in the conduction band", "spin": "minority", "mean_eV": 6.09, "range_eV": [5.64, 7.37], "filled_percent": 0, "on_the_dopant_percent": 82}], "energies_looked_at_eV": [-0.9, 6.5]}, "LAK, a meta-GGA made for gaps and bonding": {"k_mesh": "6×6×6, shifted off Γ", "spin": "It was started with a moment, and the array's moments are all parallel. An edge's level is the two spins' mean.", "outcome": "Each dopant gives 1 free electron to the host's conduction band, or 3.1×10²¹ cm⁻³.", "moment_bohr_magnetons": {"cell": 1.04, "in_the_dopant's_sphere": 1.01, "in_its_neighbours'": -0.03}, "undoped_gap_eV": 2.266, "gap_change_eV": 0.197, "conduction_edge": {"shift_eV": 0.088, "weight_kept_percent": 84, "on_the_dopant_percent": 2.8, "minority_spin_over_majority_eV": 0.023}, "valence_edge": {"shift_eV": -0.109, "weight_kept_percent": 84, "on_the_dopant_percent": 0.5, "split_in_the_majority_spin_between": [{"shift_eV": -0.363, "weight_percent": 10}, {"shift_eV": -0.276, "weight_percent": 16}, {"shift_eV": -0.21, "weight_percent": 7}, {"shift_eV": -0.047, "weight_percent": 11}, {"shift_eV": 0.017, "weight_percent": 40}], "minority_spin_over_majority_eV": 0.0}, "free_electrons": {"with_the_dopant": {"fermi_level_above_the_conduction_edge_eV": 1.762, "fermi_level_above_the_valence_edge_eV": 4.225, "absorption_edge's_rise_eV": 1.954, "optical_mass_in_electron_masses": 0.6, "unscreened_plasma_energy_eV": 2.66}, "undoped_in_a_uniform_background": {"gap_change_eV": -0.02, "fermi_level_above_the_conduction_edge_eV": 1.916, "absorption_edge's_rise_eV": 1.891, "optical_mass_in_electron_masses": 0.564, "unscreened_plasma_energy_eV": 2.75}, "undoped_with_rigid_bands": {"fermi_level_above_the_conduction_edge_eV": 1.902, "absorption_edge's_rise_eV": 1.896, "optical_mass_in_electron_masses": 0.568, "optical_mass_by_axis": {"across c": 0.577, "along c": 0.55}, "unscreened_plasma_energy_eV": 2.74, "states_at_the_fermi_level_per_eV_cm3": 3.5e+21}}, "band_at_the_fermi_surface": {"slope_over_the_undoped_band's": 0.95, "with_only_the_seven_nearest_put_down_to_the_array": 0.94, "with_the_array's_own_slowing": 0.91, "weight_kept_percent": 77, "on_the_dopant_percent": 11.0, "mostly_in_its_shell": "f", "on_the_replaced_atom_when_undoped_percent": 3.6}, "dopant's_own_levels": [{"shell": "f", "lies": "in the conduction band", "spin": "majority", "mean_eV": 3.44, "range_eV": [3.41, 3.45], "filled_percent": 100, "on_the_dopant_percent": 98}, {"shell": "f", "lies": "in the conduction band", "spin": "majority", "mean_eV": 4.63, "range_eV": [4.33, 4.73], "filled_percent": 0, "on_the_dopant_percent": 72}, {"shell": "f", "lies": "in the conduction band", "spin": "majority", "mean_eV": 5.28, "range_eV": [4.47, 6.28], "filled_percent": 0, "on_the_dopant_percent": 84}, {"shell": "f", "lies": "in the conduction band", "spin": "minority", "mean_eV": 5.93, "range_eV": [5.28, 7.43], "filled_percent": 0, "on_the_dopant_percent": 76}], "energies_looked_at_eV": [-1.0, 6.0], "notes": ["The mass with the dopant is rough, and may change much with the cell, since the band keeps only 69% of its weight at the sampled k-points."]}, "agreement": "The methods agree on the number of free carriers. At the undoped lattice the gap narrows in HSE06, and widens in r²SCAN, TASK and LAK. Against the rigid bands', the optical mass changes by no more than 8% in HSE06, r²SCAN, TASK and LAK."}, "run_times": ["PBEsol relaxation of a doped cell in VASP, 19 runs (28 to 56 atoms): 171 to 3,440 s each on 8 vCPUs (AMD EPYC, Intel Xeon).", "r²SCAN relaxation of a doped cell in VASP, 12 runs (28 to 56 atoms): 1,017 to 8,422 s each on 32 vCPUs (AMD EPYC, Intel Xeon).", "r²SCAN stress of the doped cell in VASP, 2 runs (28 atoms): 2,057 to 2,258 s each on 32 vCPUs (AMD EPYC).", "r²SCAN stress of the undoped cell in VASP (28 atoms): 260 s on 16 vCPUs (Intel Xeon).", "r²SCAN bands of the doped cell in VASP (28 atoms): 1,311 s on 32 vCPUs (AMD EPYC).", "r²SCAN bands of the undoped cell in VASP (28 atoms): 406 s on 16 vCPUs (AMD EPYC).", "r²SCAN bands of the undoped cell with carriers in a uniform background in VASP (28 atoms): 432 s on 16 vCPUs (AMD EPYC).", "TASK bands of the doped cell in VASP (28 atoms): 1,019 s on 32 vCPUs (AMD EPYC).", "TASK bands of the undoped cell in VASP (28 atoms): 573 s on 16 vCPUs (Intel Xeon).", "TASK bands of the undoped cell with carriers in a uniform background in VASP (28 atoms): 384 s on 16 vCPUs (Intel Xeon).", "LAK bands of the doped cell in VASP (28 atoms): 1,191 s on 32 vCPUs (Intel Xeon).", "LAK bands of the undoped cell in VASP (28 atoms): 308 s on 16 vCPUs (Intel Xeon).", "LAK bands of the undoped cell with carriers in a uniform background in VASP (28 atoms): 329 s on 16 vCPUs (AMD EPYC).", "HSE06 bands of the doped cell in VASP (28 atoms): 16,048 s on 32 vCPUs (AMD EPYC).", "HSE06 bands of the undoped cell in VASP (28 atoms): 2,607 s on 32 vCPUs (AMD EPYC).", "HSE06 bands of the undoped cell with carriers in a uniform background in VASP (28 atoms): 3,022 s on 32 vCPUs (AMD EPYC)."]}